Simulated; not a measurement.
{"formula": "Ba3Pd2As4", "space_group": "C2/m", "property": "plasma frequency and Fermi velocity", "method": {"name": "r²SCAN+rVV10", "program": "The DFT code and BoltzTraP2 26.3.1", "known_error": "In our tests on 28 metals, its plasma frequencies missed the measured ones by 13% in the median and were mostly too high, most of all in the magnets Fe and FeSn, at 1.7 and 2.6 times the measured."}, "notes": ["BoltzTraP2 interpolated the bands from 1815 irreducible k-points. The sums over the Fermi surface are at 300 K, without spin–orbit coupling. The plasma frequency is Drude's, unscreened. All electrons are taken to have one mean free path λ, which isn't calculated. Correlations that make electrons heavier are left out."], "structure": {"cell": {"a": 12.034, "b": 4.448, "c": 8.836, "beta": 96.34}, "sites": [["Ba", "2a", 0, 0, 0], ["Ba", "4i", 0.3363, 0, 0.3347], ["Pd", "4i", 0.3873, 0, 0.7187], ["As", "4i", 0.0546, 0, 0.3846], ["As", "4i", 0.2831, 0, 0.9422]], "relaxed_in": "r²SCAN+rVV10", "starting_structure": "a calculated one from the Alexandria database"}, "values": {"plasma_frequency_eV": 2.39, "rms_fermi_velocity_1e5_m_per_s": 3.94, "resistivity_times_mean_free_path_1e-16_ohm_m2": 38.7, "lowest_plasma_frequency_eV": 1.23, "highest_plasma_frequency_eV": 3.03, "resistivity_times_mean_free_path_along_best_axis_1e-16_ohm_m2": 26.0, "resistivity_times_mean_free_path_along_worst_axis_1e-16_ohm_m2": 104}, "ground_state": {"method": "r²SCAN+rVV10", "program": "dft", "energy_above_hull_meV_per_atom": 0, "magnetic_order": "none"}, "notes_on_the_results": {"notes": ["The plasma frequency is 3.03 eV along b, 2.52 at 8° from [10−1] and 1.23 at 9° from [101], with a root mean square of 2.39. On their own k-mesh, these sums have 0.37 states per eV and atom at the Fermi level.", "The resistivity times λ is 26.0 × 10⁻¹⁶ Ω m² along b, 34.0 at 6° from [10−1] and 104 at 12° from [101], with a harmonic mean of 38.7."]}, "run_times": {"this_property": ["r²SCAN+rVV10 single point with band energies, 7 runs (9 atoms, 200 k-points): from 13 s (bands at 112 k-points) to 47 s (bands at 1,815 k-points) on 16 vCPUs (AMD EPYC), summing to 3.0 min.", "BoltzTraP2, band interpolation and Boltzmann transport, 4 runs (9 atoms): from 3 s (3 bands, 112 irreducible k-points) to 18 s (4 bands, 1,815 irreducible k-points) on 4 vCPUs (AMD EPYC), summing to 28 s.", "Together these used 50 vCPU-minutes."]}}